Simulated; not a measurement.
{"formula": "Sr2ZrGeO6", "space_group": "Fm-3m", "property": "Seebeck coefficient against doping and temperature", "of": {"carriers": "electrons"}, "method": {"name": "Boltzmann equation at a constant relaxation time, on r²SCAN's bands with spin–orbit coupling", "program": "The DFT code and BoltzTraP2 26.3.1", "known_error": "In our only tests with gaps over 1 eV in r²SCAN, on three oxides and TiCoSb, whose gaps reach 2.2 eV, it fell short of all 14 measured coefficients, typically by a third."}, "notes": ["BoltzTraP2 interpolated the bands from 59 k-points that symmetry leaves distinct, and misses further points near the edges by about 1 meV.", "Each mass is that of one parabolic band with as many electrons and the same conductivity or Seebeck coefficient.", "While one sign of carrier conducts, the coefficient depends on how the relaxation time changes with energy, and not on its length. The second set of values has scattering in proportion to the density of states, which in doped crystals missed measurements by more, nearly always falling short, and sometimes had the wrong sign.", "Doping only moves the Fermi level in the static crystal's bands, which is crude at 10²¹ per cm³. Phonon drag and polarons are left out, and whether the crystal can be so doped or so heated isn't calculated.", "The remaining notes are on the crystal's structure and ground state.", "The gap in r²SCAN is typically 20 to 30% too narrow, by our tests."], "caution": "Some of these results are doubtful; see the notes after them.", "structure": {"cell": {"a": 7.925}, "sites": [["Sr", "8c", 0.25, 0.25, 0.25], ["Zr", "4a", 0, 0, 0], ["Ge", "4b", 0.5, 0.5, 0.5], ["O", "24e", 0.2611, 0, 0]], "relaxed_in": "r²SCAN", "starting_structure": "a calculated one from the Materials Project"}, "values": {"net_doping_per_cm3": [1e+18, 1e+19, 1e+20, 1e+21], "seebeck_coefficient_microvolt_per_K": {"300 K": [-585, -388, -203, -75], "600 K": [-695, -497, -303, -137], "900 K": [-761, -562, -366, -186]}, "seebeck_coefficient_with_scattering_by_density_of_states_microvolt_per_K": {"300 K": [-514, -318, -140, -37], "600 K": [-618, -420, -228, -75], "900 K": [-679, -481, -285, -111]}, "conductivity_over_relaxation_time_1e18_per_ohm_m_s": {"300 K": [0.023, 0.23, 2.3, 20], "600 K": [0.021, 0.21, 2.1, 19], "900 K": [0.019, 0.19, 1.9, 18]}, "fermi_level_above_the_conduction_band_bottom_eV": {"300 K": [-0.11, -0.05, 0.02, 0.15], "600 K": [-0.28, -0.16, -0.04, 0.13], "900 K": [-0.48, -0.3, -0.12, 0.09]}, "conductivity_mass_in_electron_masses": {"300 K": [1.2, 1.2, 1.2, 1.4], "600 K": [1.3, 1.3, 1.3, 1.5], "900 K": [1.5, 1.5, 1.5, 1.6]}, "seebeck_mass_in_electron_masses": {"300 K": [2.0, 2.0, 2.1, 2.6], "600 K": [2.4, 2.4, 2.4, 2.7], "900 K": [2.6, 2.6, 2.7, 2.8]}, "highest_power_factor_over_relaxation_time_1e10_W_per_m_K2_s": {"300 K": 12, "600 K": 36, "900 K": 61}, "doping_at_that_power_factor_per_cm3": {"300 K": 6e+20, "600 K": 1e+21, "900 K": 1e+21}, "seebeck_coefficient_at_that_power_factor_microvolt_per_K": {"300 K": -97, "600 K": -137, "900 K": -186}, "with_a_coefficient_of_at_least_100_microvolt_per_K": {"highest_power_factor_over_relaxation_time_1e10_W_per_m_K2_s": {"300 K": 12}, "doping_at_that_power_factor_per_cm3": {"300 K": 6e+20}, "seebeck_coefficient_at_that_power_factor_microvolt_per_K": {"300 K": -100}}, "gap_of_these_bands_eV": 4.81}, "ground_state": {"method": "r²SCAN", "program": "dft", "energy_above_hull_meV_per_atom": 5, "magnetic_order": "none"}, "notes_on_the_results": {"notes": ["The bands have a gap of 4.81 eV, against a gap of 4.84 eV without spin–orbit coupling.", "Within 0.3 eV of their bottom, the conduction bands have minima at Γ (one valley, shared by 2 bands) and at Γ (one valley, 0.08 eV higher).", "The highest power factor is sought among the dopings of 10¹⁷ to 10²¹ per cm³ that give the coefficient the carriers' own sign, and leave the Fermi level within 0.5 eV of the gap. At 600 and 900 K it is still rising at one of those limits. At 300 K its coefficient is under 100 μV/K in size, so the carriers' own conduction of heat would leave a poor thermoelectric."]}, "run_times": {"this_property": ["r²SCAN+SOC single point with band energies (10 atoms, 4×4×4 k-mesh, bands at 20 k-points): 20 s on 4 vCPUs (Intel Xeon).", "r²SCAN+SOC single point with band energies (10 atoms, 4×4×4 k-mesh, bands at 63 k-points): 10 s on 16 vCPUs (AMD EPYC).", "BoltzTraP2, band interpolation and Boltzmann transport (10 atoms, 13 bands, 59 irreducible k-points): 6 s on 4 vCPUs (AMD EPYC).", "BoltzTraP2, band interpolation and search for valleys (10 atoms, 13 bands, 59 irreducible k-points): 3 s on 4 vCPUs (AMD EPYC).", "Together these used 4.6 vCPU-minutes."]}}